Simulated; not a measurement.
{"formula": "C13H14MnNO3", "space_group": "C2", "property": "orbital make-up of the electronic states", "method": {"name": "r²SCAN+rVV10, with Löwdin's projections of the states", "program": "our DFT code", "known_error": "In our tests on 61 crystals, our DFT code and VASP agreed within 0.05 eV on a centre and 1 point on a share nine times in ten, but another choice of orbitals often changes a share by 10 to 60% of itself, and typically moves a centre by 0.1 eV, or by 0.3 for an early metal's d and 0.7 for a metal's p."}, "notes": ["Our DFT code projects the states on free atoms' orbitals, made orthogonal by Löwdin's method, and our own script averages over energy, so counts and shares are approximate.", "A shell's centre is the mean energy of the middle 80% of its filled states, over all its element's atoms, and its marks are the means around their 10% and 90% points. Its count includes its share of the bonds, so a formally empty shell has one too.", "What a shell has below the lowest energy that is counted, as in the 2s bands of N, O and F, is left out, so its count can be short.", "Energies are from the valence-band top, and states are counted down to −12 eV. A shell may have gaps between its marks, so its centre is a mean and needn't be a level. Weight in a distant band can pull a mark far out, and the centre too.", "The shares of the highest filled and the lowest empty state are means over any states that are degenerate with them. Those within 0.3 eV can differ, since a flatter band nearby can outweigh that state.", "The rest of the states lies in shells that aren't named, such as most elements' outer s, or in no orbital, as between the atoms. Most metals' empty p shells aren't projected on, so their neighbours' counts and shares take in part of that weight.", "The remaining notes are on the crystal's structure and ground state.", "In a crystal of molecules, the gap in r²SCAN+rVV10 was typically 35 to 45% narrower than by G₀W₀ in our tests."], "structure": {"cell": {"a": 13.1, "b": 7.367, "c": 12.888, "beta": 111.41}, "sites": [["N", "4c", 0.1044, 0.0019, 0.3379], ["H", "4c", 0.0271, 0.5534, 0.1459], ["H", "4c", 0.0203, 0.3245, 0.3768], ["H", "4c", 0.0682, 0.7916, 0.5935], ["H", "4c", 0.0742, 0.2335, 0.239], ["H", "4c", 0.0957, 0.0349, 0.1755], ["H", "4c", 0.0942, 0.1301, 0.9095], ["H", "4c", 0.1131, 0.0573, 0.6819], ["H", "4c", 0.1105, 0.3296, 0.5187], ["H", "4c", 0.1624, 0.3602, 0.4108], ["H", "4c", 0.1694, 0.781, 0.2818], ["H", "4c", 0.1709, 0.7635, 0.4193], ["H", "4c", 0.1711, 0.4207, 0.8753], ["H", "4c", 0.2206, 0.1291, 0.8104], ["H", "4c", 0.2277, 0.5681, 0.7118], ["Mn", "4c", 0.1344, 0.7995, 0.8349], ["C", "4c", 0.0167, 0.7045, 0.2919], ["C", "4c", 0.0181, 0.5846, 0.801], ["C", "4c", 0.0555, 0.0885, 0.2298], ["C", "4c", 0.0671, 0.0681, 0.8274], ["C", "4c", 0.0671, 0.709, 0.6624], ["C", "4c", 0.1017, 0.2873, 0.435], ["C", "4c", 0.1222, 0.8068, 0.3349], ["C", "4c", 0.1215, 0.0855, 0.4371], ["C", "4c", 0.1231, 0.5148, 0.8127], ["C", "4c", 0.1297, 0.8132, 0.9686], ["C", "4c", 0.1412, 0.0649, 0.772], ["C", "4c", 0.1527, 0.5921, 0.7263], ["C", "4c", 0.2235, 0.3315, 0.1064], ["O", "4c", 0.1274, 0.8157, 0.0579], ["O", "4c", 0.1292, 0.3524, 0.0663], ["O", "4c", 0.1549, 0.0006, 0.5257]], "relaxed_in": "r²SCAN+rVV10", "starting_structure": "a measured one from the Crystallography Open Database"}, "values": {"filled_shells": {"N 2p": {"electrons_per_atom": 3.1, "centre_eV": -4.78, "lower_mark_eV": -9.5, "upper_mark_eV": -0.9}, "H 1s": {"electrons_per_atom": 0.6, "centre_eV": -5.81, "lower_mark_eV": -9.1, "upper_mark_eV": -3.2}, "Mn 3d": {"electrons_per_atom": 5.8, "centre_eV": -1.19, "lower_mark_eV": -5.6, "upper_mark_eV": -0.1}, "C 2p": {"electrons_per_atom": 2.7, "centre_eV": -5.19, "lower_mark_eV": -8.6, "upper_mark_eV": -1.7}, "O 2p": {"electrons_per_atom": 4.5, "centre_eV": -4.99, "lower_mark_eV": -8.3, "upper_mark_eV": -0.9}}, "shares_within_0.3_eV_of_the_valence_band_top_percent": {"Mn 3d": 70, "C 2p": 15, "O 2p": 10, "H 1s": 2, "N 2p": 1, "the rest": 2}, "shares_within_0.3_eV_of_the_conduction_band_bottom_percent": {"Mn 3d": 42, "C 2p": 39, "O 2p": 4, "H 1s": 2, "the rest": 12}, "shares_of_the_highest_filled_state_percent": {"Mn 3d": 72, "C 2p": 13, "O 2p": 11, "H 1s": 2, "the rest": 2}, "shares_of_the_lowest_empty_state_percent": {"Mn 3d": 52, "C 2p": 31, "H 1s": 2, "O 2p": 1, "the rest": 14}}, "ground_state": {"method": "r²SCAN+rVV10", "program": "our DFT code", "energy_above_hull_meV_per_atom": 229, "magnetic_order": "none"}, "run_times": {"this_property": ["Our DFT code, r²SCAN+rVV10 single point with density of states (64 atoms, 4×4×4 k-mesh, 9×9×9 k-mesh for the density of states): 5.7 min on 16 vCPUs (AMD EPYC)."]}}